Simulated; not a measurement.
{"formula": "ScZn2Sn2", "space_group": "Cmcm", "property": "plasma frequency and Fermi velocity", "method": {"name": "r²SCAN", "program": "The DFT code and BoltzTraP2 26.3.1", "known_error": "In our tests on 28 metals, its plasma frequencies missed the measured ones by 13% in the median and were mostly too high, most of all in the magnets Fe and FeSn, at 1.7 and 2.6 times the measured."}, "notes": ["BoltzTraP2 interpolated the bands from 3293 irreducible k-points. The sums over the Fermi surface are at 300 K, without spin–orbit coupling. The plasma frequency is Drude's, unscreened. All electrons are taken to have one mean free path λ, which isn't calculated. Correlations that make electrons heavier are left out.", "The remaining notes are on the crystal's structure and ground state.", "r²SCAN puts grey tin, the reference for Sn, about 0.1 eV per atom too far below white tin, the metal (against the real difference in Mehl et al., arXiv:2010.07168). So a metal's formation energy can be about 0.1 eV too high for each Sn atom, as our fit to measured intermetallics also finds, with a wide scatter. That changes its energy above the hull only where elemental Sn is a competing phase."], "values": {"plasma_frequency_eV": 4.63, "rms_fermi_velocity_1e5_m_per_s": 7.77, "resistivity_times_mean_free_path_1e-16_ohm_m2": 19.0, "lowest_plasma_frequency_eV": 3.55, "highest_plasma_frequency_eV": 5.26, "resistivity_times_mean_free_path_along_best_axis_1e-16_ohm_m2": 14.9, "resistivity_times_mean_free_path_along_worst_axis_1e-16_ohm_m2": 28.7}, "structure": {"cell": {"a": 4.212, "b": 22.106, "c": 4.224}, "sites": [["Sc", "4c", 0, 0.1426, 0.25], ["Zn", "4c", 0, 0.5383, 0.25], ["Zn", "4c", 0, 0.9656, 0.25], ["Sn", "4c", 0, 0.379, 0.25], ["Sn", "4c", 0, 0.7499, 0.25]], "relaxed_in": "r²SCAN", "starting_structure": "a calculated one from the Alexandria database"}, "ground_state": {"method": "r²SCAN", "program": "dft", "energy_above_hull_meV_per_atom": 39, "magnetic_order": "none"}, "notes_on_the_results": {"notes": ["The plasma frequency is 5.26 eV along a, 4.92 along c and 3.55 along b, with a root mean square of 4.63. On their own k-mesh, these sums have 0.27 states per eV and atom at the Fermi level.", "The resistivity times λ is 14.9 × 10⁻¹⁶ Ω m² along a, 17.8 along c and 28.7 along b, with a harmonic mean of 19.0."]}, "run_times": {"this_property": ["r²SCAN single point with band energies, 10 runs (10 atoms, 240 k-points): from 9 s (bands at 85 k-points) to 41 s (bands at 1,646 k-points) on 16 vCPUs, summing to 3.2 min.", "BoltzTraP2, band interpolation and Boltzmann transport, 4 runs (10 atoms): from 6 s (4 bands, 85 irreducible k-points) to 13 s (6 bands, 1,296 irreducible k-points) on 4 vCPUs (AMD EPYC), summing to 33 s.", "BoltzTraP2, band interpolation and Boltzmann transport (10 atoms, 6 bands, 3,293 irreducible k-points): 70 s on 32 vCPUs (AMD EPYC).", "Together these used 91 vCPU-minutes."]}}